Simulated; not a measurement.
{"formula": "CsNaSeCl6", "space_group": "P312", "property": "Bader charges", "method": {"name": "r²SCAN+rVV10, with Bader's analysis of the density", "program": "our DFT code", "known_error": "In our tests on over 100 crystals, our DFT code's and VASP's mean charges of an element differed by 0.01 e in the median, and by about 0.3 e at most, in perchlorates, where our DFT code's match a calculation with all the electrons."}, "notes": ["A Bader charge is not an oxidation state: in a salt it's usually smaller, and in an alloy it also counts how the atoms share the space.", "Our own script averages the atoms' charges, and gives any maximum of the density on a bond between two like atoms of a non-metal or metalloid to those atoms.", "The remaining notes are on the crystal's structure and ground state.", "The gap of a halide in r²SCAN+rVV10 is typically 25 to 35% too narrow, by our tests."], "values": {"mean_charges_e": {"Cs": 0.9, "Na": 0.88, "Se": 1.31, "Cl": -0.52}, "mean_basin_volumes_Å3": {"Cs": 38.9, "Na": 9.0, "Se": 13.5, "Cl": 33.6}}, "structure": {"cell": {"a": 6.775, "c": 7.517}, "sites": [["Cs", "1a", 0, 0, 0], ["Na", "1d", "1/3", "2/3", 0.5], ["Se", "1f", "2/3", "1/3", 0.5], ["Cl", "6l", 0.3837, 0.0369, 0.6876]], "relaxed_in": "r²SCAN+rVV10", "starting_structure": "a calculated one from the Alexandria database"}, "ground_state": {"method": "r²SCAN+rVV10", "program": "our DFT code", "energy_above_hull_meV_per_atom": 83, "magnetic_order": "none"}, "notes_on_the_results": {"notes": ["The basins leave out 12% of the cell, where the density is under 0.001 electrons per bohr³."]}, "run_times": {"this_property": ["Our DFT code, r²SCAN+rVV10 single point with Bader charges (9 atoms, 150 k-points): 46 s on 4 vCPUs (Intel Xeon)."]}}